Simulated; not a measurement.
{"material": "amorphous Zr₀.₈Y₀.₂O₁.₉ on Si", "family": "amorphous insulators on silicon, germanium and other cubic channels", "design": {"channel": "Si", "host": "Zr", "guest": "Y", "share": 0.2, "nitrogen": 0}, "what": "one periodic stack of amorphous Zr₀.₈Y₀.₂O₁.₉ and Si(001), with two interfaces", "formula": "Y8Zr32O92Si88", "method": "A stack is periodic, with two abrupt interfaces on Si(001), and has no native oxide, interlayer, hydrogen or fixed charge. The insulator has just enough extra anions to take the electrons of the faces' cut bonds. The insulator was melted and quenched between the faces by the learned potential PET-MAD, with every mass set to 25 u, under restraints that keep the channel whole, its back bonds free of anions, the anions apart and the film unpolarised. Then r²SCAN relaxed it for up to about eight steps at one k-point, with the channel's inner planes held, and lined up the two sides by the potentials at their atoms. The insulator's edges are medians over 6 cells of the glass alone, which PET-MAD quenched and r²SCAN relaxed. They are from PBE0 with 1/ε∞ of exact exchange, in one snapshot of PET-MAD's zero-point and 300 K vibrations. The channel's edges are HSE06's at r²SCAN's lattice, with the valence edge raised as spin–orbit coupling raises r²SCAN's. The code is our DFT code, but for the channel's lattice and spin–orbit shift and the glass's ε∞, which are VASP's.", "check_against_measurements": {"summary": "This method failed its check, against internal photoemission from one group on 12 channels and photoemission from seven groups on silicon. Between channels, a change in the insulator's conduction edge over the channel's valence edge was 0.68 eV off (root mean square), where 0.5 was allowed and predicting no change gives 0.70. A change of insulator was 0.69 eV off for electrons, against 0.64, and 0.87 for holes, against 0.92. Without silica, both were about twice as far off as predicting no change. Against internal photoemission, the conduction edges of insulators other than silica lay 0.5 eV too low on silicon, on average, and 0.5 eV too high on germanium. Barriers for holes were 0.7 eV too high on average, and Al₂O₃'s and HfO₂'s on silicon 0.9 to 2.3 eV too high. Nine of the alloy channels weren't compared, SiGe among them. The channel's gap, which the barrier for electrons subtracts, is unchecked, as are the density, the permittivity and the bonds.", "properties": {}}, "caveats": ["The potential feels no long-range field, and it sets where the ions near the interface end up, and so the interface's dipole. Melting eight pairs again in r²SCAN moved their mean barriers by up to 0.7 eV, and the standard errors leave that out.", "A stack has a gap if r²SCAN gives it over 0.3 eV at its one k-point. The others are averaged in, and the mean is unsound if they are the majority.", "By our own rule, a cell is partly crystallised if its cations' strongest Bragg peak is over half a perfect crystal's. Glassy ones have 0.15 to 0.4 of it, and some lie between.", "The hybrid's gaps of these glasses can miss those of real films by about 2 eV either way. Silica's is 9.9 eV against a measured 8.9 (Afanas'ev and Stesmans, 2000)."], "why_null": "On silicon, melts by this potential put the conduction edges of Al₂O₃, AlN and ZrO₂ 0.9 to 1.7 eV below those from internal photoemission, so such melts' barriers are left null where the cations are mostly Al or mostly Zr.", "against_photoemission": "This very pair wasn't compared. In the check's ZrO₂ on Si, the insulator's conduction edge over the channel's valence edge is 0.57 eV below the median of 3 series of measurements (whose values span 1.0 eV), and the barrier for holes is 0.30 eV above the median of 3 series of measurements (whose values span 0.6 eV). This design may miss by another amount.", "this_stack": {"electron_barrier_ev": null, "hole_barrier_ev": null, "r2scan_gap_at_one_k_point_ev": 0.685}, "mean_of_all_stacks": {"electron_barrier_ev": null, "hole_barrier_ev": null, "percent_with_a_gap": 100.0}, "partly_crystallised": false, "strongest_bragg_peak_of_the_cations": 0.21, "mean_atom_of_the_channel_faces": {"bonds_to_insulator_anions": 1.938, "bonds_to_insulator_cations": 0.0, "bonds_along_the_face": 0.125, "share_with_under_four_bonds": 0.0}, "largest_force_left_ev_angstrom": 0.106, "quench_ps": 13.8, "structure_from_learned_potential": {"lattice_angstrom": [[10.88, 0.0, 0.0], [0.0, 10.88, 0.0], [0.0, 0.0, 30.962]], "sites_fractional": [["Si", 0.0213, 0.0322, 0.4362], ["Si", 0.2425, 0.2298, 0.44], ["Si", 0.0383, 0.5305, 0.4396], ["Si", 0.2321, 0.7523, 0.4561], ["Si", 0.5409, 0.0385, 0.4408], ["Si", 0.7064, 0.2121, 0.4372], ["Si", 0.5261, 0.537, 0.4467], ["Si", 0.7434, 0.7436, 0.4468], ["Si", 0.1428, 0.3843, 0.3963], ["Si", 0.3853, 0.1253, 0.396], ["Si", 0.1286, 0.8742, 0.3969], ["Si", 0.377, 0.6376, 0.3991], ["Si", 0.6182, 0.3803, 0.399], ["Si", 0.8703, 0.1307, 0.3934], ["Si", 0.6353, 0.8814, 0.3986], ["Si", 0.8801, 0.6308, 0.3992], ["Si", 0.0042, 0.2596, 0.3527], ["Si", 0.2541, 0.9994, 0.3528], ["Si", 0.0012, 0.7528, 0.3525], ["Si", 0.2617, 0.509, 0.3518], ["Si", 0.5007, 0.2561, 0.3518], ["Si", 0.7529, 0.0001, 0.3507], ["Si", 0.5035, 0.7569, 0.3538], ["Si", 0.7529, 0.5006, 0.3544], ["Si", 0.125, 0.125, 0.3075], ["Si", 0.375, 0.375, 0.3075], ["Si", 0.125, 0.625, 0.3075], ["Si", 0.375, 0.875, 0.3075], ["Si", 0.625, 0.125, 0.3075], ["Si", 0.875, 0.375, 0.3075], ["Si", 0.625, 0.625, 0.3075], ["Si", 0.875, 0.875, 0.3075], ["Si", 0.0, 0.0, 0.2635], ["Si", 0.25, 0.25, 0.2635], ["Si", 0.0, 0.5, 0.2635], ["Si", 0.25, 0.75, 0.2635], ["Si", 0.5, 0.0, 0.2635], ["Si", 0.75, 0.25, 0.2635], ["Si", 0.5, 0.5, 0.2635], ["Si", 0.75, 0.75, 0.2635], ["Si", 0.125, 0.375, 0.2196], ["Si", 0.375, 0.125, 0.2196], ["Si", 0.125, 0.875, 0.2196], ["Si", 0.375, 0.625, 0.2196], ["Si", 0.625, 0.375, 0.2196], ["Si", 0.875, 0.125, 0.2196], ["Si", 0.625, 0.875, 0.2196], ["Si", 0.875, 0.625, 0.2196], ["Si", 0.0, 0.25, 0.1757], ["Si", 0.25, 0.0, 0.1757], ["Si", 0.0, 0.75, 0.1757], ["Si", 0.25, 0.5, 0.1757], ["Si", 0.5, 0.25, 0.1757], ["Si", 0.75, 0.0, 0.1757], ["Si", 0.5, 0.75, 0.1757], ["Si", 0.75, 0.5, 0.1757], ["Si", 0.125, 0.125, 0.1318], ["Si", 0.375, 0.375, 0.1318], ["Si", 0.125, 0.625, 0.1318], ["Si", 0.375, 0.875, 0.1318], ["Si", 0.625, 0.125, 0.1318], ["Si", 0.875, 0.375, 0.1318], ["Si", 0.625, 0.625, 0.1318], ["Si", 0.875, 0.875, 0.1318], ["Si", 0.9981, 0.0006, 0.0873], ["Si", 0.2463, 0.2533, 0.0868], ["Si", 0.9983, 0.5031, 0.0829], ["Si", 0.2451, 0.7529, 0.0856], ["Si", 0.4951, 0.0022, 0.0869], ["Si", 0.7457, 0.2527, 0.0871], ["Si", 0.4989, 0.4972, 0.0881], ["Si", 0.7586, 0.7418, 0.0884], ["Si", 0.1249, 0.3753, 0.0383], ["Si", 0.3638, 0.1245, 0.0419], ["Si", 0.1159, 0.8763, 0.04], ["Si", 0.3741, 0.6226, 0.0447], ["Si", 0.6127, 0.366, 0.042], ["Si", 0.8678, 0.1251, 0.0442], ["Si", 0.6264, 0.866, 0.0498], ["Si", 0.8725, 0.6272, 0.035], ["Si", 0.0065, 0.2274, 0.9984], ["Si", 0.2191, 0.0214, 0.9963], ["Si", 0.974, 0.7867, 0.9892], ["Si", 0.2805, 0.4822, 0.997], ["Si", 0.4721, 0.2544, 0.9934], ["Si", 0.7529, 0.9783, 0.005], ["Si", 0.5235, 0.7281, 0.0049], ["Si", 0.7147, 0.5087, 0.9985], ["O", 0.6434, 0.8726, 0.7826], ["O", 0.8624, 0.892, 0.9815], ["Y", 0.1239, 0.6178, 0.9051], ["O", 0.2292, 0.4637, 0.8665], ["Zr", 0.6541, 0.7918, 0.5872], ["Zr", 0.0892, 0.2154, 0.7343], ["O", 0.6417, 0.0222, 0.8778], ["O", 0.6752, 0.0115, 0.9615], ["O", 0.8324, 0.8879, 0.7279], ["O", 0.6841, 0.4522, 0.6656], ["Zr", 0.0866, 0.4883, 0.6605], ["Zr", 0.5692, 0.1523, 0.8344], ["O", 0.9529, 0.8541, 0.6573], ["Zr", 0.637, 0.5094, 0.7272], ["Zr", 0.1095, 0.4131, 0.8173], ["O", 0.931, 0.6917, 0.7751], ["Zr", 0.0914, 0.8226, 0.6118], ["O", 0.2919, 0.8897, 0.7865], ["O", 0.4874, 0.1955, 0.946], ["Zr", 0.9206, 0.7276, 0.7106], ["O", 0.914, 0.1271, 0.7439], ["O", 0.1214, 0.6438, 0.4648], ["Zr", 0.6951, 0.1574, 0.5954], ["O", 0.9875, 0.5527, 0.8446], ["Zr", 0.5771, 0.4637, 0.8348], ["O", 0.7248, 0.6727, 0.7155], ["O", 0.992, 0.3523, 0.7695], ["O", 0.571, 0.2075, 0.6463], ["O", 0.2065, 0.5311, 0.7754], ["Zr", 0.3973, 0.1093, 0.6165], ["Zr", 0.3681, 0.8859, 0.5262], ["O", 0.4235, 0.3264, 0.6932], ["O", 0.0465, 0.1233, 0.6736], ["O", 0.9967, 0.3029, 0.8662], ["O", 0.6582, 0.3097, 0.7352], ["O", 0.2804, 0.9789, 0.9521], ["O", 0.0707, 0.2722, 0.5454], ["Zr", 0.021, 0.1737, 0.6058], ["Y", 0.4761, 0.8322, 0.8159], ["O", 0.4961, 0.5106, 0.8944], ["O", 0.1685, 0.3597, 0.7034], ["O", 0.7386, 0.5046, 0.7872], ["Y", 0.8063, 0.2856, 0.7813], ["O", 0.0099, 0.9335, 0.7991], ["Zr", 0.775, 0.9354, 0.9096], ["O", 0.481, 0.5522, 0.6907], ["O", 0.1238, 0.1392, 0.4439], ["O", 0.3183, 0.0071, 0.569], ["O", 0.1054, 0.1184, 0.9808], ["O", 0.8018, 0.8008, 0.4903], ["O", 0.4553, 0.809, 0.8829], ["O", 0.4865, 0.7974, 0.9608], ["O", 0.7576, 0.647, 0.6008], ["O", 0.012, 0.7744, 0.5505], ["O", 0.4159, 0.8035, 0.7167], ["Zr", 0.9083, 0.9169, 0.5339], ["Zr", 0.8167, 0.9479, 0.7902], ["Y", 0.064, 0.5837, 0.542], ["O", 0.2088, 0.0726, 0.7428], ["O", 0.7507, 0.4292, 0.9569], ["O", 0.0279, 0.9896, 0.5849], ["Zr", 0.2834, 0.0823, 0.8056], ["O", 0.564, 0.8056, 0.6415], ["Y", 0.3843, 0.6995, 0.6463], ["O", 0.681, 0.308, 0.8379], ["O", 0.2338, 0.2466, 0.9155], ["O", 0.4874, 0.4873, 0.7732], ["O", 0.9533, 0.2635, 0.9503], ["O", 0.6745, 0.045, 0.7027], ["O", 0.4807, 0.981, 0.4845], ["Zr", 0.5646, 0.6831, 0.9076], ["O", 0.3463, 0.7041, 0.4873], ["O", 0.6867, 0.3514, 0.5922], ["Zr", 0.8121, 0.4798, 0.6178], ["O", 0.9986, 0.4536, 0.4823], ["O", 0.9856, 0.5189, 0.9377], ["O", 0.9435, 0.0241, 0.902], ["O", 0.1102, 0.7929, 0.7224], ["O", 0.7333, 0.1049, 0.8026], ["Y", 0.6169, 0.8479, 0.71], ["O", 0.2082, 0.1954, 0.6068], ["Zr", 0.3546, 0.3775, 0.9036], ["O", 0.2846, 0.7355, 0.5719], ["Zr", 0.0747, 0.1756, 0.9045], ["O", 0.1473, 0.7652, 0.8562], ["O", 0.9582, 0.0122, 0.4827], ["O", 0.0318, 0.7724, 0.9415], ["Zr", 0.8837, 0.0329, 0.6877], ["O", 0.7705, 0.2736, 0.4798], ["O", 0.2428, 0.4793, 0.5482], ["Y", 0.4621, 0.9871, 0.9242], ["O", 0.8318, 0.1307, 0.6375], ["O", 0.6382, 0.6369, 0.4546], ["O", 0.764, 0.9353, 0.5731], ["O", 0.845, 0.8418, 0.8483], ["O", 0.3835, 0.3761, 0.9807], ["O", 0.3971, 0.0515, 0.6809], ["Zr", 0.0408, 0.9107, 0.8601], ["O", 0.08, 0.6242, 0.6136], ["Zr", 0.27, 0.9136, 0.7125], ["Zr", 0.2572, 0.2953, 0.5505], ["O", 0.9809, 0.3646, 0.6278], ["O", 0.2394, 0.8557, 0.6499], ["O", 0.8591, 0.1772, 0.5588], ["O", 0.4658, 0.1335, 0.7761], ["O", 0.2179, 0.8813, 0.4839], ["O", 0.7233, 0.7652, 0.9164], ["O", 0.292, 0.2587, 0.4881], ["O", 0.415, 0.2897, 0.5892], ["O", 0.551, 0.0496, 0.5852], ["Zr", 0.5213, 0.3954, 0.6361], ["O", 0.6098, 0.6148, 0.9823], ["O", 0.8913, 0.4748, 0.5561], ["O", 0.6039, 0.6641, 0.8374], ["O", 0.7541, 0.5191, 0.8736], ["O", 0.4784, 0.496, 0.4938], ["O", 0.9303, 0.559, 0.6805], ["Zr", 0.9024, 0.3235, 0.5211], ["O", 0.1985, 0.2532, 0.795], ["O", 0.1558, 0.06, 0.8574], ["O", 0.516, 0.7619, 0.5461], ["O", 0.4626, 0.5484, 0.6015], ["O", 0.2496, 0.5722, 0.68], ["O", 0.4179, 0.0358, 0.8502], ["Y", 0.1347, 0.7235, 0.7864], ["Zr", 0.8775, 0.4169, 0.9093], ["Zr", 0.3337, 0.4673, 0.7255], ["O", 0.2605, 0.5366, 0.9488], ["Zr", 0.8168, 0.6357, 0.8274], ["O", 0.4519, 0.3066, 0.8522], ["Zr", 0.3959, 0.5996, 0.5422], ["Zr", 0.5405, 0.1713, 0.7127]]}, "structure_after_r2scan": {"lattice_angstrom": [[10.88, 0.0, 0.0], [0.0, 10.88, 0.0], [0.0, 0.0, 30.962]], "sites_fractional": [["Si", 0.0177, 0.0313, 0.4367], ["Si", 0.2389, 0.2284, 0.4398], ["Si", 0.0311, 0.5301, 0.4394], ["Si", 0.2076, 0.7638, 0.4622], ["Si", 0.5332, 0.0378, 0.4413], ["Si", 0.7004, 0.2071, 0.4379], ["Si", 0.527, 0.5341, 0.4467], ["Si", 0.741, 0.7415, 0.4467], ["Si", 0.1392, 0.3841, 0.3976], ["Si", 0.3822, 0.1261, 0.396], ["Si", 0.131, 0.8705, 0.3979], ["Si", 0.3917, 0.6217, 0.3944], ["Si", 0.6186, 0.3781, 0.3978], ["Si", 0.8677, 0.1311, 0.3933], ["Si", 0.633, 0.8818, 0.4003], ["Si", 0.8772, 0.6312, 0.3992], ["Si", 0.0029, 0.2586, 0.353], ["Si", 0.254, 0.9991, 0.353], ["Si", 0.0012, 0.7516, 0.3527], ["Si", 0.2571, 0.5045, 0.3515], ["Si", 0.4988, 0.2547, 0.3513], ["Si", 0.751, 0.9985, 0.351], ["Si", 0.5063, 0.7595, 0.3534], ["Si", 0.7523, 0.501, 0.354], ["Si", 0.125, 0.125, 0.3075], ["Si", 0.375, 0.375, 0.3075], ["Si", 0.125, 0.625, 0.3075], ["Si", 0.375, 0.875, 0.3075], ["Si", 0.625, 0.125, 0.3075], ["Si", 0.875, 0.375, 0.3075], ["Si", 0.625, 0.625, 0.3075], ["Si", 0.875, 0.875, 0.3075], ["Si", 0.0, 0.0, 0.2635], ["Si", 0.25, 0.25, 0.2635], ["Si", 0.0, 0.5, 0.2635], ["Si", 0.25, 0.75, 0.2635], ["Si", 0.5, 0.0, 0.2635], ["Si", 0.75, 0.25, 0.2635], ["Si", 0.5, 0.5, 0.2635], ["Si", 0.75, 0.75, 0.2635], ["Si", 0.125, 0.375, 0.2196], ["Si", 0.375, 0.125, 0.2196], ["Si", 0.125, 0.875, 0.2196], ["Si", 0.375, 0.625, 0.2196], ["Si", 0.625, 0.375, 0.2196], ["Si", 0.875, 0.125, 0.2196], ["Si", 0.625, 0.875, 0.2196], ["Si", 0.875, 0.625, 0.2196], ["Si", 0.0, 0.25, 0.1757], ["Si", 0.25, 0.0, 0.1757], ["Si", 0.0, 0.75, 0.1757], ["Si", 0.25, 0.5, 0.1757], ["Si", 0.5, 0.25, 0.1757], ["Si", 0.75, 0.0, 0.1757], ["Si", 0.5, 0.75, 0.1757], ["Si", 0.75, 0.5, 0.1757], ["Si", 0.125, 0.125, 0.1318], ["Si", 0.375, 0.375, 0.1318], ["Si", 0.125, 0.625, 0.1318], ["Si", 0.375, 0.875, 0.1318], ["Si", 0.625, 0.125, 0.1318], ["Si", 0.875, 0.375, 0.1318], ["Si", 0.625, 0.625, 0.1318], ["Si", 0.875, 0.875, 0.1318], ["Si", 0.9994, 0.9994, 0.0877], ["Si", 0.2478, 0.2521, 0.0869], ["Si", 0.9996, 0.5013, 0.0836], ["Si", 0.2466, 0.7514, 0.0863], ["Si", 0.4966, 0.0009, 0.0875], ["Si", 0.7472, 0.2512, 0.0875], ["Si", 0.4993, 0.4962, 0.0882], ["Si", 0.759, 0.7412, 0.0888], ["Si", 0.1256, 0.3738, 0.0384], ["Si", 0.3664, 0.1222, 0.0426], ["Si", 0.1185, 0.8744, 0.0411], ["Si", 0.3738, 0.6216, 0.0445], ["Si", 0.6138, 0.3637, 0.0427], ["Si", 0.868, 0.1219, 0.0443], ["Si", 0.6268, 0.8651, 0.0501], ["Si", 0.8733, 0.6246, 0.0364], ["Si", 0.0098, 0.222, 0.9996], ["Si", 0.2232, 0.0182, 0.9976], ["Si", 0.9774, 0.7808, 0.9924], ["Si", 0.2827, 0.4784, 0.9972], ["Si", 0.4744, 0.2513, 0.9949], ["Si", 0.7565, 0.9726, 0.0051], ["Si", 0.5247, 0.7265, 0.0054], ["Si", 0.7158, 0.5073, 0.0004], ["O", 0.6401, 0.8632, 0.7811], ["O", 0.8662, 0.8853, 0.9822], ["Y", 0.1271, 0.6163, 0.9048], ["O", 0.2329, 0.4598, 0.8662], ["Zr", 0.6503, 0.7821, 0.5849], ["Zr", 0.0885, 0.2084, 0.7329], ["O", 0.6441, 0.0192, 0.8783], ["O", 0.6804, 0.006, 0.9612], ["O", 0.8267, 0.8844, 0.7249], ["O", 0.6824, 0.4432, 0.6649], ["Zr", 0.0849, 0.4829, 0.6596], ["Zr", 0.5709, 0.1449, 0.8339], ["O", 0.9567, 0.8485, 0.6563], ["Zr", 0.6359, 0.5043, 0.726], ["Zr", 0.1126, 0.4041, 0.8172], ["O", 0.914, 0.6989, 0.7734], ["Zr", 0.0958, 0.8185, 0.6087], ["O", 0.2944, 0.8869, 0.7859], ["O", 0.4935, 0.1898, 0.9479], ["Zr", 0.9179, 0.7256, 0.7076], ["O", 0.9115, 0.1247, 0.7412], ["O", 0.1074, 0.6445, 0.467], ["Zr", 0.6893, 0.154, 0.5935], ["O", 0.0025, 0.5597, 0.8357], ["Zr", 0.5793, 0.4568, 0.8335], ["O", 0.7201, 0.6682, 0.7123], ["O", 0.9932, 0.3422, 0.77], ["O", 0.5662, 0.2025, 0.6449], ["O", 0.2077, 0.5215, 0.7746], ["Zr", 0.3913, 0.1064, 0.6174], ["Zr", 0.3613, 0.8858, 0.5274], ["O", 0.4201, 0.3188, 0.6922], ["O", 0.0441, 0.1202, 0.6716], ["O", 0.0022, 0.2986, 0.867], ["O", 0.6557, 0.3041, 0.7344], ["O", 0.2844, 0.9764, 0.9531], ["O", 0.0666, 0.2719, 0.545], ["Zr", 0.0168, 0.1687, 0.6045], ["Y", 0.474, 0.8247, 0.8157], ["O", 0.5024, 0.5056, 0.8942], ["O", 0.1663, 0.354, 0.7023], ["O", 0.7371, 0.4995, 0.7855], ["Y", 0.8055, 0.2782, 0.7795], ["O", 0.0063, 0.9347, 0.7962], ["Zr", 0.7787, 0.9301, 0.9093], ["O", 0.4791, 0.5432, 0.6886], ["O", 0.1218, 0.1355, 0.4457], ["O", 0.3113, 0.9848, 0.5763], ["O", 0.1102, 0.1158, 0.9818], ["O", 0.7957, 0.7964, 0.4914], ["O", 0.4574, 0.8028, 0.8826], ["O", 0.4889, 0.7943, 0.9607], ["O", 0.7533, 0.6396, 0.6008], ["O", 0.0001, 0.7674, 0.5507], ["O", 0.4135, 0.7928, 0.7154], ["Zr", 0.9032, 0.9138, 0.5339], ["Zr", 0.8141, 0.9376, 0.7881], ["Y", 0.0532, 0.5774, 0.5423], ["O", 0.2052, 0.0637, 0.7415], ["O", 0.7512, 0.4291, 0.9582], ["O", 0.0245, 0.9848, 0.5837], ["Zr", 0.2872, 0.0779, 0.8036], ["O", 0.5616, 0.8021, 0.6389], ["Y", 0.383, 0.6938, 0.6469], ["O", 0.6817, 0.3007, 0.8362], ["O", 0.2382, 0.2433, 0.9162], ["O", 0.4875, 0.483, 0.7726], ["O", 0.9554, 0.2558, 0.9514], ["O", 0.6713, 0.0411, 0.7012], ["O", 0.4672, 0.9846, 0.4849], ["Zr", 0.5669, 0.679, 0.9084], ["O", 0.3364, 0.7106, 0.4825], ["O", 0.6798, 0.3476, 0.5914], ["Zr", 0.8088, 0.472, 0.6175], ["O", 0.988, 0.45, 0.4811], ["O", 0.9869, 0.5109, 0.9326], ["O", 0.9483, 0.017, 0.9019], ["O", 0.1074, 0.7792, 0.7242], ["O", 0.7343, 0.0959, 0.8017], ["Y", 0.6125, 0.8439, 0.708], ["O", 0.2056, 0.188, 0.6045], ["Zr", 0.3575, 0.3755, 0.9037], ["O", 0.2709, 0.7292, 0.5697], ["Zr", 0.0805, 0.1702, 0.9054], ["O", 0.1453, 0.7654, 0.8556], ["O", 0.9496, 0.0106, 0.4822], ["O", 0.0401, 0.7586, 0.9462], ["Zr", 0.8804, 0.0298, 0.6857], ["O", 0.756, 0.2667, 0.4819], ["O", 0.236, 0.4782, 0.5469], ["Y", 0.4647, 0.9839, 0.9243], ["O", 0.8272, 0.1268, 0.6358], ["O", 0.6373, 0.6331, 0.4558], ["O", 0.7569, 0.9288, 0.5732], ["O", 0.8463, 0.8391, 0.8474], ["O", 0.3856, 0.3722, 0.9815], ["O", 0.3973, 0.0438, 0.6805], ["Zr", 0.0418, 0.9129, 0.8565], ["O", 0.0749, 0.6191, 0.6131], ["Zr", 0.2629, 0.8993, 0.7142], ["Zr", 0.2529, 0.2949, 0.5497], ["O", 0.9773, 0.3591, 0.6273], ["O", 0.2345, 0.8414, 0.6515], ["O", 0.8567, 0.1712, 0.5578], ["O", 0.467, 0.1273, 0.7754], ["O", 0.1936, 0.8809, 0.4946], ["O", 0.7269, 0.7589, 0.9157], ["O", 0.2909, 0.2569, 0.4879], ["O", 0.4068, 0.291, 0.5899], ["O", 0.5411, 0.0561, 0.5811], ["Zr", 0.517, 0.392, 0.6349], ["O", 0.6115, 0.6129, 0.9836], ["O", 0.8835, 0.4657, 0.5557], ["O", 0.6108, 0.6568, 0.8382], ["O", 0.767, 0.5047, 0.8703], ["O", 0.4705, 0.4956, 0.4927], ["O", 0.9304, 0.5521, 0.6815], ["Zr", 0.8972, 0.3171, 0.5195], ["O", 0.2041, 0.2482, 0.7922], ["O", 0.1579, 0.0604, 0.856], ["O", 0.505, 0.759, 0.5451], ["O", 0.4578, 0.5468, 0.5991], ["O", 0.2483, 0.5647, 0.6789], ["O", 0.4199, 0.0299, 0.8497], ["Y", 0.1171, 0.7019, 0.7885], ["Zr", 0.8742, 0.4022, 0.9108], ["Zr", 0.331, 0.4598, 0.7245], ["O", 0.2627, 0.5314, 0.9486], ["Zr", 0.8142, 0.6316, 0.826], ["O", 0.4546, 0.3011, 0.8528], ["Zr", 0.3861, 0.5987, 0.5407], ["Zr", 0.5377, 0.1662, 0.7114]]}, "definitions": "The barrier for holes is the channel's valence edge less the insulator's, and that for electrons is the insulator's conduction edge less the channel's. By our own rule, the glass's valence edge passes over one filled level for every 20 anions, which in oxides usually puts it 0.2 to 0.7 eV under the highest, and with nitrogen can put it further. Its conduction edge passes over up to as many empty levels that are spread over fewer than ten atoms.", "run_times": ["r²SCAN and HSE06 on the channel's crystal in our DFT code (8 atoms): 26 s on 16 vCPUs (Intel Xeon).", "melt, quench and vibrations of the glass with PET-MAD, 6 runs (87 atoms): 726 to 2,023 s each on 4 vCPUs (AMD EPYC, Intel Xeon).", "r²SCAN relaxation of the glass in our DFT code, 6 runs (87 atoms): 100 to 357 s each on 16 vCPUs (AMD EPYC, Intel Xeon).", "levels of the glass in our DFT code, once with HSE06 and twice with dielectric-dependent PBE0, 6 runs (87 atoms): 132 to 382 s each on 16 vCPUs (AMD EPYC).", "melt and quench of the insulator on the channel with PET-MAD, 10 runs (220 atoms): 819 to 1,612 s each on 16 vCPUs (AMD EPYC, Intel Xeon).", "r²SCAN relaxation of the stack in our DFT code, 10 runs (220 atoms): 90 to 190 s each on 16 vCPUs (AMD EPYC, Intel Xeon)."]}